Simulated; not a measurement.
{"formula": "CaSnO3", "space_group": "Cmcm", "property": "orbital make-up of the electronic states", "method": {"name": "r²SCAN, with Löwdin's projections of the states", "program": "our DFT code", "known_error": "In our tests on 61 crystals, our DFT code and VASP agreed within 0.05 eV on a centre and 1 point on a share nine times in ten, but another choice of orbitals often changes a share by 10 to 60% of itself, and typically moves a centre by 0.1 eV, or by 0.3 for an early metal's d and 0.7 for a metal's p."}, "notes": ["Our DFT code projects the states on free atoms' orbitals, made orthogonal by Löwdin's method, and our own script averages over energy, so counts and shares are approximate.", "A shell's centre is the mean energy of the middle 80% of its filled states, over all its element's atoms, and its marks are the means around their 10% and 90% points. Its count includes its share of the bonds, so a formally empty shell has one too.", "What a shell has below the lowest energy that is counted, as in the 2s bands of N, O and F, is left out, so its count can be short.", "Energies are from the valence-band top, and states are counted down to −12 eV, or −17 for Sn 5s. A shell may have gaps between its marks, so its centre is a mean and needn't be a level. Weight in a distant band can pull a mark far out, and the centre too.", "The shares of the highest filled and the lowest empty state are means over any states that are degenerate with them. Those within 0.3 eV can differ, since a flatter band nearby can outweigh that state.", "The empty d shell of Ca is projected on for the shares, and not for the counts.", "The d shell of Ca is wide enough to take in part of the neighbours' states, so its weight in the filled states can be too high.", "These states are calculated without spin–orbit coupling, which would split Sn 5p.", "The remaining notes are on the crystal's structure and ground state.", "The gap in r²SCAN is typically 20 to 30% too narrow, by our tests."], "caution": "Some of these results are doubtful; see the notes after them.", "values": {"filled_shells": {"Sn 5s": {"electrons_per_atom": 0.7, "centre_eV": -5.93, "lower_mark_eV": -8.1, "upper_mark_eV": -4.5}, "Sn 5p": {"electrons_per_atom": 0.9, "centre_eV": -3.3, "lower_mark_eV": -4.4, "upper_mark_eV": -2.0}, "O 2p": {"electrons_per_atom": 5.1, "centre_eV": -1.68, "lower_mark_eV": -4.4, "upper_mark_eV": -0.3}}, "shares_within_0.3_eV_of_the_valence_band_top_percent": {"O 2p": 96, "Ca 3d": 2, "the rest": 2}, "shares_within_0.3_eV_of_the_conduction_band_bottom_percent": {"Sn 5s": 31, "O 2p": 17, "Ca 3d": 2, "the rest": 49}, "shares_of_the_highest_filled_state_percent": {"O 2p": 98, "Sn 5p": 1, "the rest": 2}, "shares_of_the_lowest_empty_state_percent": {"Sn 5s": 31, "O 2p": 14, "Ca 3d": 2, "the rest": 53}}, "structure": {"cell": {"a": 3.124, "b": 10.351, "c": 7.534}, "sites": [["Ca", "4c", 0, 0.2571, 0.25], ["Sn", "4a", 0, 0, 0], ["O", "4c", 0, 0.9218, 0.25], ["O", "8f", 0, 0.3699, 0.5558]], "relaxed_in": "r²SCAN", "starting_structure": "a calculated one from the Open Quantum Materials Database"}, "ground_state": {"method": "r²SCAN", "program": "our DFT code", "energy_above_hull_meV_per_atom": 33, "magnetic_order": "none"}, "notes_on_the_results": {"notes": ["The rest of the states lies in shells that aren't named, such as most elements' outer s, or in no orbital, as between the atoms. At the conduction-band bottom it is so large that the named shells are a poor description. Most metals' empty p shells aren't projected on, so their neighbours' counts and shares take in part of that weight.", "The remaining notes are on the crystal's structure and ground state.", "The crystal lies 33 meV per atom above another structure of this formula, a measured one (COD 9015404) in space group Pnma."]}, "run_times": {"this_property": ["Our DFT code, r²SCAN single point with density of states, 2 runs (10 atoms, 324 k-points, 2,888-point k-mesh for the density of states): 17 to 19 s each on 16 vCPUs (AMD EPYC).", "Of these, the runs added for the analysis of the shells (methods run: r²SCAN) used 5.1 vCPU-minutes.", "Of these, the runs added for the analysis of the band edges (methods run: r²SCAN) used 4.5 vCPU-minutes.", "A calculation may also rest on runs that weren't added for it."]}}